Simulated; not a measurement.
{"formula": "NbVF6", "space_group": "Fm-3m", "property": "phonon spectrum", "method": {"name": "harmonic phonons by finite displacements in r²SCAN+U", "program": "Our DFT code for the forces and phonopy 4.13 for the interpolation, with our own scripts for the force constants and sums", "known_error": "In our tests of r²SCAN, 11 of 136 crystals with a measured structure had an imaginary mode, and in 7 crystals whose lowest mode was at 20i to 73i cm⁻¹, VASP's lay within 9 cm⁻¹ of it."}, "notes": ["The force constants are from frozen waves at 4 distinct wavevectors, on a superlattice that is at least 11 Å across.", "Its magnetic state has less symmetry than its space group, as has any distortion that comes with it, which can split modes, and where it makes two kinds of one named point, the softer is listed.", "The LO–TO splitting is from Born charges and ε∞ found by perturbation theory in our DFT code with PBEsol+U, on the crystal as relaxed in PBEsol+U, with a U of 3.5 eV on Nb and 2.4 eV on V, so the longitudinal modes and the highest frequency are less sure than the rest.", "The optical frequencies at Γ are without the shift of the longitudinal modes.", "The zone's boundary is listed only where a wave doubles the cell.", "The dispersion's lines are in the reciprocal axes of the conventional cell, and run from Γ up to the wave that doubles the primitive cell. A point with * is interpolated, which is least sure for the lowest branches, and can make a real mode imaginary. At ζ = 0 the longitudinal modes have their shift for that direction. The moments make some equivalent directions unlike. Each line is only one of those, and its indices don't say which.", "A negative frequency is an imaginary one.", "The remaining notes are on the crystal's structure and ground state.", "r²SCAN+U can choose the wrong magnetic order, or give one to a crystal that really has none."], "caution": "Some of these results are doubtful; see the notes after them.", "structure": {"cell": {"a": 8.072}, "sites": [["Nb", "4a", 0, 0, 0], ["V", "4b", 0.5, 0.5, 0.5], ["F", "24e", 0.2462, 0, 0]], "relaxed_in": "r²SCAN+U (U = 1 eV on V)", "starting_structure": "a calculated one from the Materials Cloud three-dimensional crystals database, as copied in the data set Massive Atomic Diversity"}, "values": {"has_imaginary_modes": true, "most_imaginary_frequency_cm-1": -40, "most_imaginary_at": "Γ", "highest_frequency_cm-1": 659, "optical_frequencies_at_gamma_cm-1": [-40, 14, 14, 139, 139, 158, 183, 183, 186, 213, 242, 242, 308, 323, 323, 531, 531, 543, 548, 557, 604], "highest_longitudinal_frequency_at_gamma_cm-1": 659, "frequencies_at_zone_boundary_cm-1": {"X": [-40, -18, -18, 65, 65, 103, 129, 129, 163, 173, 185, 185, 190, 217, 217, 347, 347, 350, 531, 531, 548, 565, 580, 618], "L": [100, 106, 108, 108, 112, 115, 116, 125, 148, 162, 176, 182, 229, 250, 271, 273, 276, 292, 532, 549, 551, 553, 615, 621]}, "dispersion_cm-1": {"(ζ, 0, 0)": {"ζ = 0": [-40, 0, 0, 0, 14, 14, 139, 139, 158, 183, 183, 186, 213, 242, 257, 308, 323, 323, 531, 543, 548, 557, 604, 639], "ζ = 1/4*": [-9, 13, 15, 30, 46, 79, 133, 138, 159, 175, 183, 186, 210, 239, 266, 301, 310, 326, 531, 543, 548, 558, 603, 636], "ζ = 1/2*": [-17, 16, 35, 74, 82, 122, 134, 135, 158, 160, 183, 185, 203, 233, 239, 303, 316, 332, 531, 543, 548, 558, 599, 627], "ζ = 3/4*": [-28, 18, 59, 69, 111, 126, 132, 134, 140, 162, 178, 186, 191, 197, 228, 322, 338, 349, 532, 538, 547, 559, 593, 615], "ζ = 1": [-36, 19, 60, 75, 111, 114, 128, 130, 131, 163, 176, 185, 188, 194, 226, 325, 340, 372, 532, 535, 547, 560, 587, 610]}, "(ζ, ζ, 0)": {"ζ = 0": [-40, 0, 0, 0, 14, 14, 139, 139, 158, 183, 183, 186, 213, 242, 257, 308, 323, 323, 531, 543, 548, 557, 604, 639], "ζ = 1/4*": [-11, 44, 49, 54, 77, 84, 127, 137, 159, 175, 176, 188, 207, 246, 265, 301, 306, 312, 531, 546, 548, 558, 602, 632], "ζ = 1/2*": [-12, 66, 81, 104, 112, 113, 135, 143, 159, 160, 166, 187, 192, 241, 259, 283, 298, 325, 532, 543, 551, 560, 597, 621], "ζ = 3/4*": [-9, 37, 56, 94, 99, 109, 123, 135, 160, 176, 177, 180, 187, 216, 228, 325, 332, 342, 531, 535, 550, 564, 586, 617], "ζ = 1": [-40, -18, -18, 65, 65, 103, 129, 129, 163, 173, 185, 185, 190, 217, 217, 347, 347, 350, 531, 531, 548, 565, 580, 618]}, "(ζ, ζ, ζ)": {"ζ = 0": [-40, 0, 0, 0, 14, 14, 139, 139, 158, 183, 183, 186, 218, 242, 254, 308, 323, 323, 531, 543, 547, 548, 604, 647], "ζ = 1/8*": [-20, 35, 36, 41, 42, 45, 135, 138, 158, 180, 181, 187, 218, 242, 255, 305, 319, 320, 531, 544, 547, 549, 605, 644], "ζ = 1/4*": [55, 64, 66, 77, 77, 85, 127, 137, 154, 175, 177, 186, 220, 242, 259, 295, 305, 311, 531, 547, 548, 551, 607, 636], "ζ = 3/8*": [86, 92, 93, 100, 101, 111, 120, 140, 141, 168, 175, 183, 225, 245, 266, 280, 287, 299, 532, 549, 550, 552, 611, 627], "ζ = 1/2": [100, 106, 108, 108, 112, 115, 116, 125, 148, 162, 176, 182, 229, 250, 271, 273, 276, 292, 532, 549, 551, 553, 615, 621]}}, "density_of_states": {"bin_width_cm-1": 40, "percent_of_modes": [3, 8, 12, 15, 14, 7, 4, 6, 5, 0, 0, 0, 0, 16, 2, 7, 0], "percent_imaginary": 1.2}, "mean_frequency_cm-1": null, "zero_point_energy_meV_per_atom": null, "vibrational_entropy_J_per_K_mol_atoms": null, "isochoric_heat_capacity_J_per_K_mol_atoms": null}, "ground_state": {"method": "r²SCAN+U", "program": "our DFT code", "energy_above_hull_meV_per_atom": 11, "magnetic_order": "antiferromagnetic"}, "notes_on_the_results": {"notes": ["There are imaginary modes at 3 of the 4 wavevectors that were calculated. The lowest calculated mode is 40i cm⁻¹ at Γ. It has 100% of its kinetic energy on F. F moves furthest. So the crystal would distort at 0 K, unless zero-point motion prevents it. Heat can make such a structure stable, which harmonic phonons can't show.", "The sums over the modes don't count as values, since they need every mode to be real. With every imaginary mode, which is 1.2% of all, taken as a real one of the same size, the sums over the zone give a mean frequency of 268 cm⁻¹, a zero-point energy of 49.9 meV per atom, and at 298 K an entropy of 28.0 and a heat capacity of 21.0 J/(K·mol of atoms). The lowest gap in the spectrum runs from 372 to 531 cm⁻¹.", "The forces are those of its calculated antiferromagnetic order at 0 K.", "The remaining notes are on the crystal's structure and ground state.", "Another structure of this formula, one from the Materials Project in space group R-3, lies 5 meV per atom below the crystal.", "In its magnetic order, a distortion strains the crystal by up to 0.7% and shifts atoms by up to 0.03 Å, which is averaged out in the structure that is given.", "The crystal has moments on Nb, which has no U, and in our tests on such compounds the gap in r²SCAN+U was typically a third of HSE06's."]}, "run_times": {"this_property": ["Our DFT code, r²SCAN+U single point, 25 runs (spin-polarised): from 12 s (16 atoms, 256 k-points) to 3.6 min (32 atoms, 128 k-points) on 16 vCPUs (AMD EPYC), summing to 40 min.", "Our DFT code, PBEsol+U single point, 5 runs (16 atoms, spin-polarised): from 5 s (36 k-points, light settings) to 9 s (150 k-points) on 4 vCPUs (AMD EPYC), summing to 34 s.", "Our DFT code, PBEsol+U search for the lowest filling of the orbitals, 2 runs (16 atoms, 18 k-points, spin-polarised, light settings): 3 to 28 s each on 4 vCPUs (AMD EPYC).", "Our DFT code, PBEsol+U relaxation (16 atoms, 36 k-points, spin-polarised, 7 steps): 17 s on 4 vCPUs (AMD EPYC).", "Our DFT code, PBEsol+U single point with band energies, 3 runs (16 atoms, 150 k-points, spin-polarised): from 10 s (bands at 36 k-points) to 13 s (bands at 66 k-points) on 16 vCPUs (AMD EPYC), summing to 34 s.", "Our DFT code, PBEsol+U DFPT permittivity and Born charges with their ground state (16 atoms, 96 k-points, 384-point k-mesh for the field's response in a reduced basis, spin-polarised): 4.0 min on 16 vCPUs (AMD EPYC).", "phonopy, phonon spectrum and thermal properties from given force constants (8 atoms): 3 s on 4 vCPUs (AMD EPYC).", "phonopy, phonon density of states from given force constants (8 atoms): 2 s on 4 vCPUs (AMD EPYC).", "phonopy, phonon dispersion from given force constants (8 atoms): 2 s on 4 vCPUs (AMD EPYC).", "Together these used 12 vCPU-hours."]}}